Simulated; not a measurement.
{"formula": "FrNbSe3", "space_group": "P6_3mc", "property": "relaxed structure and formation energy", "method": {"name": "r²SCAN+rVV10", "program": "dft", "known_error": "On compounds with a large volume per atom in our tests, it missed measured formation enthalpies by 0.06 eV per atom and volumes by 1.7% on average."}, "notes": ["A learned potential took the relaxation's first steps, and DFT finished it. No distortion of lower symmetry was looked for, except any that an order of spins or orbitals brings, so the crystal may be unstable against one.", "The values with spin–orbit coupling rest on a further run, with no atom moved. All the others leave it out.", "The hull is built from a list of measured and predicted phases of these elements, in the same method. Most of those were relaxed by a learned potential and then loosely by DFT, which in a few left the potential's cell as it was.", "The formation energy is relative to bcc Fr (a calculated form, as the solid has never been made), bcc Nb and trigonal Se.", "Nearly all the compounds of Fr from which the hull is built are copies of like elements' compounds, so a missing competing phase is likelier than usual.", "Francium has no stable isotope, so this crystal is radioactive."], "caution": "Some of these results are doubtful; see the notes after them.", "values": {"formation_energy_eV_per_atom": -1.132, "energy_above_hull_meV_per_atom": 0, "band_gap_eV": 0.2, "gap_is_direct": false, "least_direct_gap_eV": 0.32, "density_g_per_cm3": 5.89, "volume_Å3_per_atom": 31.18, "magnetic_order": "none", "formation_energy_with_spin_orbit_eV_per_atom": -1.135, "band_gap_with_spin_orbit_eV": 0.22, "least_direct_gap_with_spin_orbit_eV": 0.36, "dimensions_of_bonding": 3, "is_polar": true, "nearest_neighbours_Å": {"Nb–Se": 2.44, "Fr–Se": 3.82}, "neighbours": {"Fr": "12 Se (6 at 3.82, 3 at 3.84 and 3 at 3.85 Å) [FrSe₁₂ anticuboctahedron]", "Nb": "6 Se (3 at 2.44 and 3 at 2.81 Å) and 2 Nb at 3.08 Å [NbSe₆ octahedron, uneven bonds, angles 81 to 97°]", "Se": "2 Nb at 2.44 and 2.81 Å (72° apart) and 4 Fr (2 at 3.82, 1 at 3.84 and 1 at 3.85 Å)"}, "lowest_mixture_of_other_formulas": [{"formula": "Fr3NbSe4", "space_group": "Pnma", "share_of_atoms": 0.533, "formation_energy_eV_per_atom": -1.343, "structure_is_by_analogy": true}, {"formula": "NbSe3", "space_group": "P2_1/m", "share_of_atoms": 0.267, "formation_energy_eV_per_atom": -0.801, "structure_is_from": "the Materials Project"}, {"formula": "NbSe2", "space_group": "P6_3/mmc", "share_of_atoms": 0.2, "formation_energy_eV_per_atom": -1.009, "structure_is_from": "the Materials Project"}], "energy_above_that_mixture_meV_per_atom": -1}, "structure": {"cell": {"a": 7.644, "c": 6.162}, "sites": [["Fr", "2b", "1/3", "2/3", 0], ["Nb", "2a", 0, 0, 0.1982], ["Se", "6c", 0.1593, 0.8407, 0.4987]], "relaxed_in": "r²SCAN+rVV10", "before_relaxation": {"source": "a guess, made by putting other elements into another crystal's structure, with its cell estimated from like compounds, by learned potentials and a fit to DFT's volumes", "space_group": "P31c", "cell": {"a": 8.508, "c": 6.627}, "sites": [["Fr", "2b", "1/3", "2/3", 0], ["Nb", "2a", 0, 0, 0.0144], ["Se", "6c", 0.0058, 0.2395, 0.2634]]}}, "notes_on_the_results": {"notes": ["With a gap as narrow as this crystal's, r²SCAN+rVV10 can put the wrong valley lowest, as it does in Ge.", "The crystal's relaxation moved far from the starting structure.", "The crystal's relaxation began in space group P31c with 10 atoms in the primitive cell, and ended within 0.03 Å of the higher symmetry of space group P6_3mc.", "Through its 6 Se, Nb shares faces with 2 Nb. That count leaves out Fr.", "Another structure of this formula, one built by analogy with a form of CsNbSe₃, in space group P31c, lies 73 meV per atom above the crystal.", "No moments survive from a start with parallel spins.", "The band gap is indirect, from Γ to a point near k = (0, 0, 0.22). At their nearest, the two edges' k-points lie 0.23 Å⁻¹ apart. The least direct gap lies at a point near k = (0, 0, 0.15). Here k is in the reciprocal axes of the conventional cell.", "Spin–orbit coupling changes the gap by at most a third, and on average narrows the direct gaps by under a third of the least one, so the bands are taken not to be inverted by it.", "In r²SCAN+rVV10, a gap as narrow as this crystal's is often half the real one, or less."]}, "run_times": {"relaxation_and_ground_state": ["The learned potential PET-MAD, first guess at the structure, which DFT may not use (10 atoms): 13 s on 4 vCPUs (AMD EPYC).", "r²SCAN+rVV10 single point, 6 runs (10 atoms): from 30 s (4×4×4 k-mesh, light settings) to 2.1 min (36 k-points, spin-polarised) on 4 vCPUs (Intel Xeon), summing to 6.5 min.", "r²SCAN+rVV10 relaxation (10 atoms, 80 k-points, 24 steps): 5.9 min on 16 vCPUs (Intel Xeon).", "r²SCAN+rVV10 relaxation (10 atoms, 80 k-points, 2 steps): 96 s on 4 vCPUs (Intel Xeon).", "r²SCAN+rVV10 single point with band energies (10 atoms, 80 k-points, bands at 65 k-points): 13 s on 16 vCPUs (AMD EPYC).", "r²SCAN+rVV10 single point with band energies (10 atoms, 80 k-points, bands at 15 k-points): 65 s on 4 vCPUs (Intel Xeon).", "r²SCAN+rVV10+SOC single point with band energies, 2 runs (10 atoms, 4×4×4 k-mesh): 67 s (bands at 9 k-points) and 4.4 min (with a search for the band edges over many further k-points) on 16 vCPUs (Intel Xeon).", "Together these used 3.7 vCPU-hours."]}}